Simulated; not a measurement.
{"formula": "Sr2VO3(PO4)", "space_group": "Cm", "property": "phonon spectrum", "method": {"name": "harmonic phonons by finite displacements in r²SCAN", "program": "The DFT code for the forces and phonopy 4.13 for the interpolation, with our own scripts for the force constants and sums", "known_error": "In our tests of r²SCAN on insulators without moments, the highest optical frequency at Γ, without any longitudinal shift, was typically 1.3% from the measured one (91 crystals) and the entropy at 298 K 1.2% (62), with nine in ten within about 6 and 4%, but one soft polar mode was 30% too low."}, "notes": ["The force constants are from frozen waves at 6 distinct wavevectors, on a superlattice that is at least 9 Å across. One further wave was calculated apart, and the interpolation doesn't use it.", "The LO–TO splitting is from Born charges and ε∞ found by perturbation theory with r²SCAN.", "The optical frequencies at Γ are without the shift of the longitudinal modes.", "The sums over the modes are given whether or not the crystal survives to each temperature, and leave out anharmonicity and thermal expansion.", "An instability between the calculated wavevectors could be missed, as could a weak one to a uniform strain.", "The Debye temperature is that of a Debye spectrum with the same mean frequency, and can lie far from the usual one, which rests on the sound waves.", "The dispersion's lines are in the reciprocal axes of the conventional cell, and run from Γ up to the wave that doubles the primitive cell. A point with * is interpolated, which is least sure for the lowest branches, and can make a real mode imaginary. At ζ = 0 the longitudinal modes have their shift for that direction. On a superlattice under 10 Å across, a low mode with * can be off by half or more, as one was in our test of HfVGe. Here the interpolation may well make the lowest modes too soft.", "A negative frequency is an imaginary one.", "Wavevectors q are in the reciprocal axes of the conventional cell. After ≡ comes the shortest equivalent one.", "The remaining notes are on the crystal's structure and ground state.", "In our tests on thirteen oxides of pentavalent V, the gap in r²SCAN was from 13% narrower than the measured one to 30% wider, and more often wider."], "caution": "Some of these results are doubtful; see the notes after them.", "structure": {"cell": {"a": 7.415, "b": 9.676, "c": 4.862, "beta": 100.67}, "sites": [["Sr", "4b", 0, 0.1964, 0], ["V", "2a", 0.2993, 0, 0.5773], ["P", "2a", 0.7253, 0, 0.412], ["O", "2a", 0.1497, 0, 0.2742], ["O", "2a", 0.5287, 0, 0.5021], ["O", "2a", 0.8671, 0, 0.6824], ["O", "4b", 0.2346, 0.3686, 0.2395], ["O", "4b", 0.267, 0.1428, 0.7602]], "relaxed_in": "r²SCAN", "starting_structure": "a calculated one from the Open Quantum Materials Database"}, "values": {"has_imaginary_modes": null, "highest_frequency_cm-1": 1131, "optical_frequencies_at_gamma_cm-1": [57, 106, 110, 111, 142, 153, 154, 162, 183, 198, 213, 252, 278, 313, 318, 351, 391, 406, 429, 439, 519, 544, 618, 842, 857, 867, 967, 997, 1062, 1074], "highest_longitudinal_frequency_at_gamma_cm-1": 1131, "frequencies_at_zone_boundary_cm-1": {"q = (1, 0, 1/2) ≡ (0, 1, 1/2)": [17, 42, 70, 78, 93, 114, 117, 123, 152, 155, 174, 186, 205, 214, 244, 273, 316, 326, 342, 375, 408, 427, 440, 533, 547, 623, 853, 880, 890, 969, 998, 1079, 1094], "q = (0, 0, 1/2)": [41, 76, 84, 99, 104, 129, 149, 156, 171, 174, 174, 176, 193, 210, 226, 271, 315, 339, 345, 386, 409, 411, 431, 531, 545, 620, 853, 856, 914, 969, 997, 1058, 1131], "q = (1/2, 1/2, 0)": [43, 50, 75, 98, 104, 126, 128, 131, 141, 161, 172, 183, 198, 215, 250, 268, 312, 331, 354, 398, 405, 424, 453, 519, 548, 626, 850, 861, 925, 980, 1007, 1069, 1104], "q = (1, 0, 0) ≡ (0, 1, 0)": [48, 80, 86, 94, 103, 118, 135, 140, 156, 165, 183, 188, 206, 209, 242, 277, 322, 326, 357, 395, 403, 409, 430, 519, 547, 625, 858, 875, 887, 974, 999, 1085, 1099], "q = (1/2, 1/2, 1/2)": [52, 67, 73, 93, 105, 114, 134, 136, 152, 170, 174, 182, 189, 218, 242, 251, 320, 332, 344, 385, 401, 426, 447, 532, 547, 619, 860, 865, 904, 975, 1001, 1068, 1108]}, "dispersion_cm-1": {"(ζ, 0, 0)": {"ζ = 0": [0, 0, 0, 57, 109, 110, 113, 142, 153, 155, 162, 187, 213, 227, 252, 278, 313, 318, 351, 395, 406, 439, 463, 520, 544, 634, 846, 857, 927, 988, 1019, 1062, 1097], "ζ = 1/2*": [39, 66, 74, 94, 103, 119, 128, 133, 141, 156, 171, 171, 211, 215, 247, 272, 317, 326, 355, 399, 402, 425, 455, 520, 547, 629, 848, 873, 914, 983, 1011, 1079, 1092], "ζ = 1": [48, 80, 86, 94, 103, 118, 135, 140, 156, 165, 183, 188, 206, 209, 242, 277, 322, 326, 357, 395, 403, 409, 430, 519, 547, 625, 858, 875, 887, 974, 999, 1085, 1099]}, "(0, ζ, 0)": {"ζ = 0": [0, 0, 0, 57, 106, 111, 123, 142, 154, 154, 163, 183, 198, 230, 278, 280, 313, 323, 351, 391, 407, 429, 439, 519, 551, 618, 842, 867, 915, 967, 997, 1074, 1115], "ζ = 1/2*": [-8, 60, 70, 76, 104, 114, 130, 137, 152, 171, 177, 182, 187, 225, 265, 278, 318, 322, 353, 391, 405, 426, 429, 518, 550, 621, 848, 871, 903, 972, 998, 1078, 1108], "ζ = 1": [48, 80, 86, 94, 103, 118, 135, 140, 156, 165, 183, 188, 206, 209, 242, 277, 322, 326, 357, 395, 403, 409, 430, 519, 547, 625, 858, 875, 887, 974, 999, 1085, 1099]}, "(0, 0, ζ)": {"ζ = 0": [0, 0, 0, 57, 106, 109, 111, 142, 153, 162, 178, 190, 213, 234, 252, 278, 314, 318, 351, 391, 406, 430, 439, 523, 544, 618, 857, 858, 910, 975, 998, 1062, 1129], "ζ = 1/4*": [37, 59, 70, 77, 96, 105, 132, 155, 155, 167, 169, 190, 214, 220, 241, 275, 314, 329, 346, 388, 409, 426, 430, 527, 545, 619, 855, 857, 912, 971, 998, 1060, 1130], "ζ = 1/2": [41, 76, 84, 99, 104, 129, 149, 156, 171, 174, 174, 176, 193, 210, 226, 271, 315, 339, 345, 386, 409, 411, 431, 531, 545, 620, 853, 856, 914, 969, 997, 1058, 1131]}}, "density_of_states": {"bin_width_cm-1": 100, "percent_of_modes": [13, 25, 10, 12, 9, 6, 3, 0, 7, 6, 6, 2]}, "mean_frequency_cm-1": 409, "mean_frequency_by_element_cm-1": {"Sr": 135, "V": 424, "P": 627, "O": 453}, "debye_temperature_of_the_mean_frequency_K": 784, "widest_gap_cm-1": 207, "branch_groups": [{"branches": 16, "range_cm-1": [0, 281], "kinetic_energy_percent": {"O": 50, "Sr": 37}}, {"branches": 3, "range_cm-1": [311, 357], "kinetic_energy_percent": {"O": 84, "V": 11}}, {"branches": 4, "range_cm-1": [375, 465], "kinetic_energy_percent": {"O": 88, "V": 10}}, {"branches": 1, "range_cm-1": [518, 533], "kinetic_energy_percent": {"O": 74, "P": 25}}, {"branches": 1, "range_cm-1": [544, 551], "kinetic_energy_percent": {"O": 77, "P": 22}}, {"branches": 1, "range_cm-1": [618, 635], "kinetic_energy_percent": {"P": 48, "O": 45}}, {"branches": 3, "range_cm-1": [842, 928], "kinetic_energy_percent": {"O": 72, "V": 26}}, {"branches": 2, "range_cm-1": [967, 1038], "kinetic_energy_percent": {"O": 88}}, {"branches": 2, "range_cm-1": [1058, 1131], "kinetic_energy_percent": {"O": 57, "P": 43}}], "zero_point_energy_meV_per_atom": 76.0, "vibrational_free_energy_meV_per_atom": {"50 K": 76, "100 K": 73, "200 K": 61, "298 K": 43, "600 K": -50, "1000 K": -225}, "vibrational_entropy_J_per_K_mol_atoms": {"50 K": 2.4, "100 K": 7.0, "200 K": 15.2, "298 K": 21.8, "600 K": 36.0, "1000 K": 47.8}, "isochoric_heat_capacity_J_per_K_mol_atoms": {"50 K": 4.2, "100 K": 9.1, "200 K": 14.8, "298 K": 17.9, "600 K": 22.3, "1000 K": 23.9}, "isochoric_specific_heat_at_298_K_J_per_g_K": 0.534, "mean_on_site_force_constant_N_per_m": {"Sr": 120, "V": 825, "P": 972, "O": 290}, "rms_displacement_along_one_axis_at_298_K_Å": null, "rms_displacement_along_one_axis_at_0_K_Å": null, "rms_displacement_by_axis_at_298_K_Å": null}, "ground_state": {"method": "r²SCAN", "program": "dft", "energy_above_hull_meV_per_atom": 37, "magnetic_order": "none"}, "notes_on_the_results": {"notes": ["No mode is imaginary at the wavevectors that were calculated. Between them the interpolation dips to 21i cm⁻¹ in a few modes, which is probably its own error. Calculated directly at q = (0, 1/3, 0), where it gave 19i, the lowest mode is 17 cm⁻¹. At its other dips, calculated directly, the lowest mode is 30 cm⁻¹ at q = (1/4, 1, −1/4).", "The zone's boundary is listed only where a wave doubles the cell. The softest mode there has 54% of its kinetic energy on Sr and 46% on O. O moves furthest.", "The displacements are unsettled and may be far off, and the sums at 50 to 200 K are less sure than the rest, since they rest on the longest waves, which the interpolation makes too soft.", "A mode at Γ or on the zone's boundary is too soft, beside the calculation's noise, to be sure of its frequency or that it's real."]}, "run_times": {"this_property": ["r²SCAN single point, 164 runs: from 12 s (11 atoms, 64 k-points) to 33 s (22 atoms, 32 k-points) on 4 vCPUs (AMD EPYC), summing to 61 min.", "r²SCAN single point, 36 runs: from 18 s (66 atoms, 12 k-points) to 60 s (88 atoms, 8 k-points) on 16 vCPUs, summing to 18 min.", "r²SCAN DFPT permittivity and Born charges with their ground state (11 atoms, 48 k-points, further k-points of its own for the field's response): 8 s on 16 vCPUs (AMD EPYC).", "phonopy, phonon spectrum and thermal properties from given force constants (11 atoms): 3 s on 4 vCPUs (AMD EPYC).", "phonopy, phonon density of states from given force constants (11 atoms): 2 s on 4 vCPUs (AMD EPYC).", "phonopy, phonon dispersion from given force constants (11 atoms): 2 s on 4 vCPUs (AMD EPYC).", "Together these used 8.8 vCPU-hours."]}}